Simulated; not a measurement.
{"formula": "RuIn3", "space_group": "P4_2/mnm", "property": "sound speeds, the Debye temperature, and rough estimates of the thermal conductivity", "method": {"name": "Christoffel's equation for sound, starting from the crystal as relaxed in rVV10", "program": "VASP 6.6.1", "run_in": "rVV10", "by_quantity": ["Debye temperature, longitudinal speed of sound, transverse speed of sound: rVV10, from the elastic constants"], "in_general": "The elastic constants, from strained cells in the ground state's own method, give the speeds and the Debye temperature. Cahill's model gives the conductivity of a glass, and Slack's formula a rough one for the crystal, with no scattering calculated and the anharmonicity guessed from Poisson's ratio. In our test on 51 measured crystals, with r²SCAN's elastic constants, Slack's was typically off by a factor of 2.6, either way. The ground state's own program gives the stresses. Our own scripts fit the elastic constants to them, and apply the published formulas."}, "structure": {"cell": {"a": 7.145, "c": 7.413}, "sites": [["Ru", "4f", 0.1554, 0.1554, 0], ["In", "4c", 0, 0.5, 0], ["In", "8j", 0.3444, 0.3444, 0.2627]], "relaxed_in": "rVV10", "starting_structure": "a calculated one from the Materials Project"}, "values": {"longitudinal_sound_speed_of_a_polycrystal_in_km/s": 4.2, "shear_sound_speed_of_a_polycrystal_in_km/s": 2.38, "Debye_mean_of_the_sound_speeds_in_km/s": 2.63, "highest_sound_speed_in_any_direction_in_km/s": 4.43, "lowest_sound_speed_in_any_direction_in_km/s": 1.93, "acoustic_impedance_of_a_polycrystal_in_MRayl": 32.9, "Debye_temperature_from_the_elastic_constants_in_K": 273, "least_lattice_thermal_conductivity_at_300_K_by_Cahill's_model_in_W/(m_K)": 0.57, "lattice_thermal_conductivity_at_300_K_by_Slack's_formula_in_W/(m_K)": 4.4}, "notes_on_the_results": {"notes": ["Sound, from the elastic constants by VASP's rVV10: in a polycrystal 4.20 km/s lengthwise and 2.38 in shear, from a bulk modulus of 79.0 GPa, a shear modulus of 44.4 GPa and a density of 7.82 g/cm³. Its acoustic impedance is 32.9 MRayl.", "The three waves' speeds in km/s are 4.19, 2.66 and 2.59 along a; 3.60, 2.66 and 2.66 along c. Over all directions they range from 1.93 to 4.43.", "Debye temperature: 273 K, from a mean speed of 2.63 km/s, which is over the single crystal's directions and weights the slowest waves most.", "Cahill's model gives 0.57 W/(m K) at 300 K for the conductivity that its lattice would have as a glass, which is roughly the least that it could have.", "Slack's formula gives 4.4 W/(m K) at 300 K, for 16 atoms in the primitive cell and a Grüneisen parameter of 1.57, which is only guessed from Poisson's ratio, 0.26. No scattering of phonons was calculated."]}, "run_times": {"this_calculation": ["The learned potential PET-OMat, finite-difference Hessian to precondition DFT's relaxation, 4 runs (16 atoms): 13 to 14 s each on 4 vCPUs (AMD EPYC), summing to 55 s.", "VASP, rVV10 relaxation in a fixed cell for the elastic constants, 4 runs (16 atoms, 8×8×8 k-mesh, 3 steps): 24 to 59 min each on 32 vCPUs (Intel Xeon), summing to 2.8 h.", "Together these used 90 vCPU-hours."]}}